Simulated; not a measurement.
{"formula": "LaY2InN", "space_group": "P4/mmm", "property": "plasma frequency and Fermi velocity", "method": {"name": "r²SCAN", "program": "The DFT code and BoltzTraP2 26.3.1", "known_error": "In our tests on 28 metals, its plasma frequencies missed the measured ones by 13% in the median and were mostly too high, most of all in the magnets Fe and FeSn, at 1.7 and 2.6 times the measured."}, "notes": ["BoltzTraP2 interpolated the bands from 168 irreducible k-points. The sums over the Fermi surface are at 300 K, without spin–orbit coupling. The plasma frequency is Drude's, unscreened. All electrons are taken to have one mean free path λ, which isn't calculated. Correlations that make electrons heavier are left out."], "values": {"plasma_frequency_eV": 3.02, "rms_fermi_velocity_1e5_m_per_s": 4.51, "resistivity_times_mean_free_path_1e-16_ohm_m2": 24.4, "lowest_plasma_frequency_eV": 2.97, "highest_plasma_frequency_eV": 3.04, "resistivity_times_mean_free_path_along_best_axis_1e-16_ohm_m2": 23.9, "resistivity_times_mean_free_path_along_worst_axis_1e-16_ohm_m2": 25.4}, "structure": {"cell": {"a": 4.865, "c": 5.072}, "sites": [["La", "1a", 0, 0, 0], ["Y", "2e", 0, 0.5, 0.5], ["In", "1c", 0.5, 0.5, 0], ["N", "1b", 0, 0, 0.5]], "relaxed_in": "r²SCAN", "starting_structure": "a calculated one from the Alexandria database"}, "ground_state": {"method": "r²SCAN", "program": "dft", "energy_above_hull_meV_per_atom": 46, "magnetic_order": "none"}, "notes_on_the_results": {"notes": ["The plasma frequency is 3.04 eV in the ab plane and 2.97 along c, with a root mean square of 3.02. On their own k-mesh, these sums have 0.41 states per eV and atom at the Fermi level.", "The resistivity times λ is 23.9 × 10⁻¹⁶ Ω m² in the ab plane and 25.4 along c, with a harmonic mean of 24.4."]}, "run_times": {"this_property": ["r²SCAN single point with band energies, 3 runs (5 atoms, 360 k-points): from 7 s (bands at 70 k-points) to 12 s (bands at 320 k-points) on 4 vCPUs (AMD EPYC), summing to 27 s.", "BoltzTraP2, band interpolation and Boltzmann transport, 2 runs (5 atoms): 2 s (4 bands, 70 irreducible k-points) and 3 s (5 bands, 168 irreducible k-points) on 4 vCPUs (AMD EPYC).", "Together these used 2.1 vCPU-minutes."]}}